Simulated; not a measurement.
{"property": "core-level binding energies and their shifts (XPS)", "surface": "amorphous InGaZnO₄ with 6.9 OH per nm²", "species": "What this step leaves on the surface.", "step": "Later ligand exchange, on amorphous InGaZnO₄ with 6.9 OH per nm²: first AlCl₃ monomer binds at O–H and loses Cl as HCl; and in this step the grafted group loses Cl as HCl to another O–H", "equation": "O–H* + O–AlCl₂* → (O)₂AlCl* + HCl", "notation": "A star marks what is bound to the surface. The atoms before a grafted atom count the surface's hydrogens that its ligands have taken, and it may be bonded to more.", "molecules": ["AlCl₃, aluminium trichloride", "HCl, hydrogen chloride"], "structure_from": "r²SCAN+rVV10 in our DFT code relaxed it, after a search with a learned potential. In that functional the step's energy is +1.85 eV, where a negative one is downhill. That doesn't show that the step occurs, and the product may have lower forms.", "series": ["Core levels after a step on several surfaces: first AlCl₃ monomer binds at X–H and loses Cl as HCl; and in this step the grafted group loses Cl as HCl to another X–H, changing the surface", "Core levels after a step on amorphous InGaZnO₄ with 6.9 OH per nm²: first MCl₃ binds at O–H and loses Cl as HCl; and in this step the grafted group loses Cl as HCl to another O–H, changing the central atom M", "Core levels after a step on amorphous InGaZnO₄ with 6.9 OH per nm²: first AlL₃ binds at O–H and loses L as HL; and in this step the grafted group loses L as HL to another O–H, changing the ligand L", "Core levels after a step on amorphous InGaZnO₄ with 6.9 OH per nm²: AlCl₃ monomer loses one Cl after another, the first as it arrives from the gas, changing the number of ligands already lost"], "slab": "The slab was cut from a glass that the learned potential PET-MAD-S 1.6 quenched from the melt, and that r²SCAN+rVV10 relaxed to zero stress. Its lower part is held, and carries three split water molecules. That potential placed the water, and annealed the slab, and r²SCAN+rVV10 then chose among several forms. Here its cell has 55 O, 12 Zn, 12 In, 12 Ga, 12 H, Al and Cl in all, on 1.16 nm², which makes 0.86 of the added species per nm². This is one patch of 1.2 nm² of one glass, whose sites differ from each other and from other patches'. The clean face is metastable, as a rearranged form of a slab of 105 atoms lies about 0.4 eV lower in r²SCAN+rVV10.", "definition": "A binding energy is the energy that takes one electron out of that atom's core shell, with the other electrons relaxed and the nuclei held, as in the main line of an X-ray photoelectron spectrum (XPS). It counts from the clean face's vacuum level, with the substrate's own lines held where they are on the clean face, as spectra are aligned in practice. A measured spectrum counts from the sample's Fermi level, and so lies several eV lower, so it's the distances between the lines here, the substrate's included, that compare with one. A shift is this line less the other, so that a positive one is a higher binding energy. Its initial-state part is the change in the depth of the shell's Kohn–Sham level without a hole, and its final-state part is the rest, which is negative where the hole is better screened. Satellites, multiplets and vibrations are left out.", "method": "Plane-wave PAW DFT in VASP 6.6.1, in r²SCAN, HSE06 and PBEsol, all on that one structure, with a cutoff of 450 eV, real-space projectors, Gaussian smearing of 0.05 eV, the Γ point, and the Coulomb kernel cut off across the vacuum. The PAW files are O, Zn, In_d, Ga_d, H, Al_GW and Cl_GW. Each energy is the difference of two self-consistent total energies, with and without the hole (ΔSCF). The hole is spherical and has no spin, and the rest of the core is frozen. The runs have no spin. The electron leaves the slab. Our own classical correction turns the thin slab, with a hole in every cell, into a thick solid with one hole. It treats the hole as a charge in a layered dielectric (after Komsa and Pasquarello, Phys. Rev. Lett. 110, 095505, 2013), whose permittivity is the slab's own answer to a field in r²SCAN. With a hole the bands' fillings are held, with few or no empty bands, so VASP's warnings of too few bands and of their order are expected. The energy is minimised until a step gains under 3 meV, or for at most 16 steps (twice, if those still gain over 30), in PBEsol from the ground state's orbitals, and then in each other functional from the last one's. That aims at the state which grows out of the ground state, though where the hole pulls an empty level down, electrons can drift into it. Charges are Bader's, from critic2, and count the hole's own. They're only a rough guide to a shift, since a hole makes its atom's basin swell, and the border between two atoms of one element moves easily. So a species' gain of Bader electrons overstates what the hole draws from the slab, most of all where its atom is bonded to the surface. A bond here is a distance within about 0.4 Å of the sum of two covalent radii. For H that is 0.3 Å, so a line's fragment may be named without an H that bridges to the surface.", "scale": "The calculation gives only differences, so each functional is made to match one measured line of each element, which no shift depends on: Al 2p3/2 at 72.7 eV from the Fermi level in aluminium (as given by Preobrajenski et al., 2021), with HSE06 made to match r²SCAN on AlCl3 gas instead; Cl 2p3/2 at 207.39 eV in HCl gas (as given by Beach, 1985); O 1s at 539.9 eV in H2O gas (as given by Ozaki et al., 2016); Ga 2p3/2 at 1116.4 eV from the Fermi level in gallium (as given by the X-Ray Data Booklet), with HSE06 made to match r²SCAN on GaMe3 gas instead; In 3d5/2 at 443.9 eV from the Fermi level in indium (as given by the X-Ray Data Booklet), with HSE06 made to match r²SCAN on InMe3 gas instead; Zn 2p3/2 at 1021.8 eV from the Fermi level in zinc (as given by the X-Ray Data Booklet), with HSE06 made to match r²SCAN on ZnMe2 gas instead. ", "known_errors": "Our lab check was on OH, water and small molecules on oxides, half of them on TiO₂. r²SCAN missed 14 measured shifts between two lines of one element in one sample by 0.30 eV on average, or 11% of their mean size (HSE06 by 0.31 eV and PBEsol by 0.29 eV), and by 1.1 at most, and had the right sign in 14 of the 14 of 0.2 eV or more. It missed 4 distances between lines of unlike elements by 0.34 eV on average, or 0.16% (HSE06 by 0.26 eV and PBEsol by 0.53 eV), and by 0.5 at most. That met our own marks. It had no case like this one, with such a species on this sort of substrate, so these values' errors may be larger. The scale of Al, Ga, In and Zn is set in a metallic crystal, and carries over to other materials less well. On such scales r²SCAN's binding energies of gases were off from measurements by -0.1 to +0.1 eV for Sn, -1.2 to -0.3 eV for Ti, -1.1 to -0.3 eV for Cr, +0.3 to +0.4 eV for Fe and +0.2 to +0.9 eV for Co (at most 0.3%), and no other element was tested. A distance between such a line and another element's has that error too, and shifts between like compounds should be surer. On the molecules by which we chose the PAW files, r²SCAN's shifts differed on average from those of all-electron PySCF, whose whole core relaxes, by 0.15 eV for Al (6%; 6 molecules; 0.09 eV in the final-state part alone), 0.09 eV for Cl (3%; 7 molecules; 0.03 eV in the final-state part alone), 0.03 eV for O (2%; 8 molecules; 0.05 eV in the final-state part alone), 0.04 eV for Ga (2%; 4 molecules; 0.29 eV in the final-state part alone), 0.04 eV for In (2%; 3 molecules; 0.08 eV in the final-state part alone) and 0.14 eV for Zn (6%; 3 molecules; 0.29 eV in the final-state part alone). In tests on a few insulators and semiconductors, a line moved by 0.03 eV on average and 0.16 at most with the holes twice as far apart, at the same coverage (21 holes, in PBEsol); by 0.03 eV on average and 0.10 at most with a thicker slab (9 holes, in PBEsol); by 0.01 eV on average and 0.08 at most with a finer k-mesh (15 holes, in PBEsol); by 0.03 eV on average and 0.13 at most with a cutoff of 600 eV and exact projectors (9 holes, in r²SCAN). Between our thin slabs of one compound, the distance of the substrate's own lines from each other varies by up to about 0.4 eV (0.7 in SrTiO₃). No shift of a surface species from a free molecule was checked against measurements, and such a one also has the error of the face's vacuum level. The lines are for this coverage, and include the field of the species in the other cells. In three PBEsol tests outside metals, a quarter of the coverage moved a line by 0.14 to 0.37 eV, or 14 to 27% of the species' change to the vacuum level. A line also depends on its structure: bonds 0.02 Å shorter moved one molecule's Hf 4f by 0.22 eV.", "doubts_on_the_structure": ["Each line's atom is described by its bonds in the structure that was used."], "not_calculated": "The lines of 3 further sorts of atom in or beside the species.", "substrate": {"about": "Its own lines are of a hole on one atom near the clean slab's middle, which is only 5 Å under its outermost atoms, moved by their initial-state shifts to the mean of that element's atoms there.", "binding_energy_eV": {"In 3d5/2": {"r²SCAN": 448.97, "HSE06": 449.05, "PBEsol": 448.82}, "Ga 2p3/2": {"r²SCAN": 1121.72, "HSE06": 1121.84, "PBEsol": 1121.49}, "Zn 2p3/2": {"r²SCAN": 1025.85, "HSE06": 1025.97, "PBEsol": 1025.75}, "O 1s": {"r²SCAN": 534.55, "HSE06": 534.54, "PBEsol": 534.64}}, "standard_deviation_of_those_atoms'_levels_in_r²SCAN_eV": {"In": 0.35, "Ga": 0.36, "Zn": 0.21, "O": 0.43}, "electronic_permittivity_in_the_slab's_middle_in_r²SCAN": 4.0, "change_of_the_vacuum_level_from_the_clean_face's_in_r²SCAN_eV": 0.99}, "lines": [{"line": "Al 2p3/2", "atom": "Al1", "which_is": "Al in AlCl, bonded to Cl, and to 3 O of the surface", "atoms_like_it_with_itself": 1, "bond_lengths_ang": {"Cl": [2.16], "surface O": [1.73, 1.76, 1.8]}, "height_over_the_clean_face's_outermost_heavy_atom_ang": -0.1, "binding_energy_eV": {"r²SCAN": 78.4, "HSE06": 78.34, "PBEsol": 78.24}, "shifts": [{"from": "free AlCl3's Al bonded to 3 Cl", "eV": {"r²SCAN": -4.24, "HSE06": -4.3, "PBEsol": -4.17}, "initial-state_part_in_r²SCAN_eV": -3.19, "final-state_part_in_r²SCAN_eV": -1.05}], "in_r²SCAN": {"bader_charge_without_and_with_the_hole_e": [2.45, 2.83], "species'_gain_of_bader_electrons_with_the_hole": 0.44, "correction_for_the_hole's_images_already_included_eV": 2.81}}, {"line": "Cl 2p3/2", "atom": "Cl2", "which_is": "Cl in AlCl, bonded to Al", "atoms_like_it_with_itself": 1, "bond_lengths_ang": {"Al": [2.16]}, "hydrogen_bonds": ["accepted from O, 2.31 Å from the H"], "height_over_the_clean_face's_outermost_heavy_atom_ang": 0.9, "binding_energy_eV": {"r²SCAN": 203.39, "HSE06": 203.36, "PBEsol": 203.44}, "shifts": [{"from": "free AlCl3's Cl bonded to Al", "eV": {"r²SCAN": -3.05, "HSE06": -3.07, "PBEsol": -3.0}, "initial-state_part_in_r²SCAN_eV": -1.88, "final-state_part_in_r²SCAN_eV": -1.17}], "in_r²SCAN": {"bader_charge_without_and_with_the_hole_e": [-0.81, 0.02], "species'_gain_of_bader_electrons_with_the_hole": 0.17, "correction_for_the_hole's_images_already_included_eV": 2.95}}, {"line": "O 1s", "atom": "O3", "which_is": "surface O bonded to H and In, and to Al of the species", "atoms_like_it_with_itself": 1, "bond_lengths_ang": {"H": [0.96], "In": [2.25], "species Al": [1.76]}, "height_over_the_clean_face's_outermost_heavy_atom_ang": 0.7, "binding_energy_eV": {"r²SCAN": 536.72, "HSE06": 536.67, "PBEsol": 536.73}, "shifts": [{"from": "the substrate's own line", "eV": {"r²SCAN": 2.17, "HSE06": 2.13, "PBEsol": 2.09}, "initial-state_part_in_r²SCAN_eV": 0.35, "final-state_part_in_r²SCAN_eV": 1.82}], "in_r²SCAN": {"bader_charge_without_and_with_the_hole_e": [-1.42, null], "correction_for_the_hole's_images_already_included_eV": 2.9}}, {"line": "Ga 2p3/2", "atom": "Ga4", "which_is": "surface Ga bonded to 4 O", "atoms_like_it_with_itself": 1, "bond_lengths_ang": {"O": [1.84, 1.84, 1.86, 1.87]}, "height_over_the_clean_face's_outermost_heavy_atom_ang": -4.7, "binding_energy_eV": {"r²SCAN": 1121.51, "HSE06": 1121.65, "PBEsol": 1121.33}, "shifts": [{"from": "the substrate's own line", "eV": {"r²SCAN": -0.21, "HSE06": -0.2, "PBEsol": -0.16}, "initial-state_part_in_r²SCAN_eV": -0.31, "final-state_part_in_r²SCAN_eV": 0.1}], "in_r²SCAN": {"bader_charge_without_and_with_the_hole_e": [1.9, 2.28], "correction_for_the_hole's_images_already_included_eV": 2.42}}, {"line": "In 3d5/2", "atom": "In5", "which_is": "surface In bonded to 5 O", "atoms_like_it_with_itself": 1, "bond_lengths_ang": {"O": [2.08, 2.13, 2.16, 2.25, 2.28]}, "height_over_the_clean_face's_outermost_heavy_atom_ang": -3.8, "binding_energy_eV": {"r²SCAN": 449.2, "HSE06": 449.27, "PBEsol": 449.01}, "shifts": [{"from": "the substrate's own line", "eV": {"r²SCAN": 0.22, "HSE06": 0.22, "PBEsol": 0.19}, "initial-state_part_in_r²SCAN_eV": 0.19, "final-state_part_in_r²SCAN_eV": 0.03}], "in_r²SCAN": {"bader_charge_without_and_with_the_hole_e": [1.9, 2.3], "correction_for_the_hole's_images_already_included_eV": 2.47}}, {"line": "Zn 2p3/2", "atom": "Zn6", "which_is": "surface Zn bonded to 4 O", "atoms_like_it_with_itself": 1, "bond_lengths_ang": {"O": [1.92, 1.95, 1.97, 1.99]}, "height_over_the_clean_face's_outermost_heavy_atom_ang": -2.6, "binding_energy_eV": {"r²SCAN": 1025.83, "HSE06": 1025.93, "PBEsol": 1025.75}, "shifts": [{"from": "the substrate's own line", "eV": {"r²SCAN": -0.02, "HSE06": -0.04, "PBEsol": 0.0}, "initial-state_part_in_r²SCAN_eV": -0.11, "final-state_part_in_r²SCAN_eV": 0.09}], "in_r²SCAN": {"bader_charge_without_and_with_the_hole_e": [1.28, 1.88], "correction_for_the_hole's_images_already_included_eV": 2.55}}], "agreement_of_the_functionals": {"shifts_whose_sign_they_agree_on": 5, "shifts_whose_sign_they_disagree_on": 0, "other_shifts_within_0.1_eV_of_zero_in_one_or_more": 1, "their_mean_span": "0.07 eV, or 4% of the shifts' mean size"}, "clean_face's_top_atoms'_binding_energies_in_r²SCAN_eV": ["O bonded to H, Ga and In, 2.7 Å deep: 535.99", "O bonded to H, Ga and In, 0.3 Å deep: 537.20", "Ga bonded to 4 O, 2.0 Å deep: 1121.90", "Ga bonded to 4 O, 2.5 Å deep: 1122.23", "Zn bonded to 4 O, 1.8 Å deep: 1026.25", "In bonded to 5 O, 1.4 Å deep: 449.67", "O bonded to H and Ga, 0.0 Å deep: 536.09", "O bonded to H and Ga, 0.4 Å deep: 536.46", "O bonded to H and 2 Zn, 1.8 Å deep: 536.45", "O bonded to H, In and Zn, 0.5 Å deep: 535.83", "Ga bonded to 5 O, 1.8 Å deep: 1122.26"], "structure": {"about": "In Å, with z along the outward normal. The atoms with lines are numbered, and the rest of the species and the slab's nearest atoms follow.", "cell_ang": [[10.829, 0.0, 0.0], [0.318, 10.751, 0.0], [0.0, 0.0, 23.0]], "atoms": ["Al1 0.00 0.00 0.00", "Cl2 1.39 -1.38 0.92", "O3 0.27 1.58 0.73", "Ga4 2.34 0.77 -4.67", "In5 -0.81 1.78 -3.78", "Zn6 0.68 -1.13 -2.60", "H -0.40 2.17 1.09", "O -1.55 -0.76 -0.12", "O 0.59 0.52 -1.62", "O 3.04 0.49 -6.35", "O 3.74 1.26 -3.58", "O 0.86 1.85 -5.03", "O 1.91 -0.96 -4.11", "O 1.59 -2.74 -1.91", "O -1.23 -1.66 -2.66", "O -2.01 1.75 -2.02", "O -2.59 2.89 -4.29", "In 1.16 2.51 -1.11", "O 0.28 3.51 -2.84", "O -1.48 -0.07 -4.93", "H 1.83 -2.61 -0.98", "O 0.11 4.16 -0.28", "H 0.67 -3.91 -2.42", "Zn 3.15 -2.57 -3.11", "Zn -2.45 -0.07 -1.68", "Ga -1.59 -1.85 -4.42", "Ga -3.20 3.09 -2.49", "H 3.87 -0.86 -0.75", "O -1.56 1.97 -6.74", "Zn -1.70 -2.52 -0.88"]}, "run_times": ["the ground state of a slab in VASP, in PBEsol and then r²SCAN and then HSE06, with its answer to a field (105 atoms): 1,412 s on 16 vCPUs (AMD EPYC).", "a core hole of a slab in VASP, in PBEsol and then r²SCAN and then HSE06, 6 runs (105 atoms): 852 to 1,186 s each on 16 vCPUs (AMD EPYC, Intel Xeon)."]}